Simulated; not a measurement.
{"formula": "C6H4CaN2O5", "space_group": "P2_1/c", "property": "band gap under pressure", "method": {"name": "r²SCAN+rVV10, from cells of slightly less and more volume with the shape and atoms relaxed, at 0 K", "program": "dft", "known_error": "In our tests of r²SCAN on nine mostly stiff crystals without moments, the gap's dE/d ln V was on average 1.0 eV from the measured one and its dE/dP 7 meV per GPa, though a soft crystal's error per GPa can be many times that."}, "notes": ["The remaining notes are on the crystal's structure and ground state.", "The gap in r²SCAN+rVV10 is typically 20 to 30% too narrow, by our tests."], "values": {"gap_slope_with_pressure_meV_per_GPa": -108, "gap_slope_with_log_volume_eV": 2.65, "least_direct_gap_slope_with_log_volume_eV": 2.65, "hydrostatic_bulk_modulus_GPa": 24.5}, "structure": {"cell": {"a": 6.744, "b": 12.01, "c": 10.282, "beta": 113.39}, "sites": [["Ca", "4e", 0.1394, 0.0847, 0.4028], ["C", "4e", 0.0654, 0.6866, 0.7729], ["C", "4e", 0.1602, 0.73, 0.3923], ["C", "4e", 0.2037, 0.5456, 0.456], ["C", "4e", 0.2992, 0.7408, 0.0303], ["C", "4e", 0.349, 0.5748, 0.591], ["C", "4e", 0.351, 0.6228, 0.0843], ["O", "4e", 0.0573, 0.2251, 0.8454], ["O", "4e", 0.1222, 0.5873, 0.7986], ["O", "4e", 0.1976, 0.5621, 0.0836], ["O", "4e", 0.2966, 0.1992, 0.6045], ["O", "4e", 0.4556, 0.0945, 0.3675], ["N", "4e", 0.1132, 0.6231, 0.3575], ["N", "4e", 0.3966, 0.6809, 0.6268], ["H", "4e", 0.1594, 0.0403, 0.9248], ["H", "4e", 0.2632, 0.2251, 0.0727], ["H", "4e", 0.406, 0.2, 0.7035], ["H", "4e", 0.4261, 0.5132, 0.6729]], "relaxed_in": "r²SCAN+rVV10", "starting_structure": "a measured one from the Crystallography Open Database"}, "ground_state": {"method": "r²SCAN+rVV10", "program": "dft", "energy_above_hull_meV_per_atom": 193, "band_gap_eV": 2.92, "magnetic_order": "none"}, "notes_on_the_results": {"notes": ["With 2% less and more volume (steps of 0.02 in ln V), and the shape and atoms relaxed, the pressure changes by +0.50 and −0.48 GPa, which is a bulk modulus of 24.5 GPa. Each 1% of volume changes a by 0.32%, b by 0.27% and c by 0.87%, and the angles too.", "The r²SCAN+rVV10 gap changes by −54 meV when squeezed and by +52 meV when stretched, so dE/d ln V is 2.65 eV and dE/dP is −108.0 meV per GPa.", "The gap stays direct, so the least direct gap has nearly the same slope."]}, "run_times": {"this_property": ["r²SCAN+rVV10 relaxation in a fixed cell, 9 runs (72 atoms, 48 k-points): from 37 s (5 steps) to 85 s (10 steps) on 16 vCPUs, summing to 9.6 min.", "r²SCAN+rVV10 single point with band energies, 3 runs (72 atoms, 12 k-points): from 21 s (bands at 22 k-points) to 37 s (bands at 56 k-points) on 16 vCPUs (AMD EPYC), summing to 88 s.", "Together these used 3.0 vCPU-hours."]}}